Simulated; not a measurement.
{"formula": "Sr3V1.25Ti0.75O7", "space_group": "I4/mmm", "property": "random alloy", "of": {"alloy": "Sr3(V1-xTix)2O7", "x": 0.375}, "method": {"name": "r²SCAN+U (U = 1.4 eV on Ti and 1 eV on V) on a special quasirandom cell of 96 atoms, at 0 K and without the entropy of mixing; the gap is HSE06's without spin–orbit coupling, from that cell's highest filled level to its lowest empty one", "program": "The DFT code, and icet 4.0 for the arrangement", "known_error": "In our tests on seven magnetic oxides of Ti or V, HSE06's gap was 0.9 to 2.2 eV wider than the measured one."}, "notes": ["The gap is that of one small arrangement, whose outermost levels may lie on a few atoms, so it can differ in a larger cell.", "In our tests two codes' mixing energies differed by up to 1.3 meV per atom, which here would be 0.03 eV in the interaction parameter.", "HSE06 can hold up the moments of an open d shell, and open a false gap in a compound that is really a metal, or make a real gap far too wide.", "r²SCAN+U can choose the wrong magnetic order for an end member, or give one to a crystal that really has none.", "The distances are means over each shared site's 6 nearest atoms.", "The formation energy is relative to fcc Sr (ferromagnetic in r²SCAN, unlike the real metal; the moments lower that metal by about 8 meV per Sr atom), Ti's fitted energy, V's fitted energy and O₂'s fitted energy."], "caution": "Some of these results are doubtful; see the notes after them.", "structure": {"cell": {"a": 3.912, "c": 19.966}, "sites": [["Sr", "2a", 0, 0, 0], ["Sr", "4e", 0, 0, 0.1819], [{"V": 0.625, "Ti": 0.375}, "4e", 0, 0, 0.4024], ["O", "2b", 0, 0, 0.5], ["O", "4e", 0, 0, 0.3075], ["O", "8g", 0, 0.5, 0.0956]], "relaxed_in": "r²SCAN+U", "starting_structure": "one between the relaxed Sr3V2O7 and Sr3Ti2O7, both begun in the structure of Sr3V2O7, which is a measured one from the Crystallography Open Database"}, "values": {"band_gap_eV": 2.26, "mixing_energy_meV_per_atom": -3.4, "interaction_parameter_eV_per_shared_site": -0.086, "formation_energy_eV_per_atom": -3.146, "net_spin_moment_μB_per_atom": null, "mean_sizes_of_spin_moments_in_atomic_spheres_μB": {"V": 0.75}, "density_g_per_cm3": 5.16, "volume_Å3_per_atom": 12.73, "volume_above_vegards_law_percent": 0.0, "mean_nearest_neighbour_distances_Å": {"V–O": 1.94, "Ti–O": 1.96}}, "ground_state": {"method": "r²SCAN+U", "program": "dft", "energy_above_hull_meV_per_atom": 2}, "notes_on_the_results": {"notes": ["Those differ slightly, which adds to the error of any difference between the runs, and can by itself fail a check.", "Among measured and predicted phases the hull is of Sr16V12O39 (P1), Sr2TiO4 (I4/mmm), Sr3Ti2O7 (I4/mmm) and Sr3V2O8 (R-3m), and lies 5 meV per atom below the end members in this structure, from which the mixing energy is taken.", "The cell's spins were started in the antiferromagnetic order that was found for Sr3V2O7, with its ions' orbitals filled as in the end members. No other start was tried, so a lower state may exist, and a real alloy's spins may be disordered. The mixing energy is taken from each end member's own lowest state, which for Sr3Ti2O7 has no moments.", "The cell's net moment of 0.02 μB per atom doesn't count as a value, since it depends on how this one arrangement shares the atoms between the two directions of spin.", "A U can give moments to a compound with one d electron that really has none, as it does the metal SrVO₃, and VO₂, whose ions really pair. An end member here has similarly small moments, so the alloy's values may share that doubt.", "The structure is the supercell's average, in Sr3V2O7's symmetry, and the atoms lie up to 0.09 Å from its sites. A learned potential took the relaxation's first steps, and DFT finished it."]}, "run_times": {"this_property": ["The learned potential PET-OMat, first guess at the structure, which DFT may not use (12 atoms): 11 s on 4 vCPUs (AMD EPYC).", "r²SCAN+U single point, 20 runs: from 7 s (12 atoms, 243 k-points, light settings) to 2.6 min (24 atoms, 160 k-points, spin-polarised) on 4 vCPUs, summing to 13 min.", "r²SCAN+U single point, 3 runs (24 atoms, 100 k-points, spin-polarised, light settings): 7 to 10 s each on 16 vCPUs (AMD EPYC), summing to 25 s.", "r²SCAN+U search for the lowest filling of the orbitals, 5 runs (spin-polarised, light settings): from 14 s to 29 min (both of those: 24 atoms, 15 k-points) on 4 vCPUs, summing to 53 min.", "r²SCAN+U relaxation, 2 runs (spin-polarised): 48 s (12 atoms, 256 k-points, 14 steps) and 75 s (24 atoms, 64 k-points, 7 steps) on 4 vCPUs.", "r²SCAN+U relaxation, 5 runs (24 atoms, spin-polarised): from 24 s (64 k-points, 3 steps) to 91 s (128 k-points, 2 steps) on 16 vCPUs, summing to 4.8 min.", "r²SCAN+U single point, 2 runs (spin-polarised): 46 s (12 atoms, 243 k-points, light settings) and 56 s (24 atoms, 36 k-points) on 4 vCPUs (Intel Xeon).", "r²SCAN+U single point (24 atoms, 100 k-points, spin-polarised, light settings): 18 s on 16 vCPUs (AMD EPYC).", "r²SCAN+U single point with band energies, 2 runs (24 atoms, 189 k-points, spin-polarised): 38 s (bands at 12 k-points) and 97 s (bands at 100 k-points) on 4 vCPUs (Intel Xeon 6975P-C).", "The learned potential PET-MAD, first guess at the structure, which DFT may not use (12 atoms): 14 s on 4 vCPUs (AMD EPYC).", "r²SCAN+U single point, 2 runs (12 atoms): 8 s (64 k-points, spin-polarised) and 10 s (256 k-points) on 4 vCPUs (AMD EPYC).", "r²SCAN+U single point (96 atoms, 48 k-points, spin-polarised): 12 min on 16 vCPUs (AMD EPYC).", "r²SCAN+U relaxation (12 atoms, 64 k-points, 5 steps): 10 s on 4 vCPUs (AMD EPYC).", "r²SCAN+U relaxation (96 atoms, 18 k-points, spin-polarised, 7 steps): 16 min on 16 vCPUs (AMD EPYC).", "r²SCAN+U single point with band energies, 2 runs (12 atoms, 256 k-points): 12 s (bands at 20 k-points) and 13 s (bands at 56 k-points) on 4 vCPUs (AMD EPYC).", "r²SCAN+U single point with band energies, 2 runs (96 atoms, 48 k-points, spin-polarised): 17 min (bands at 29 k-points) and 23 min (bands at 107 k-points) on 16 vCPUs (AMD EPYC).", "The learned potential PET-OMat, relaxations of the shaken end members, with the choice of their supercell (96 atoms): 1.8 min on 4 vCPUs (AMD EPYC).", "icet and the learned potential PET-OMat, search for a special quasirandom structure, and its relaxation to start DFT from (96 atoms): 1.8 min on 4 vCPUs (AMD EPYC).", "r²SCAN+U relaxation, unconverged, 2 runs (96 atoms, 18 k-points, spin-polarised, 6 steps): 17 to 21 min each on 16 vCPUs (AMD EPYC).", "r²SCAN+U relaxation, unconverged (96 atoms, 18 k-points, spin-polarised, 6 steps): 70 min on 16 vCPUs (AMD EPYC).", "r²SCAN+U relaxation, unconverged (96 atoms, 18 k-points, spin-polarised, 6 steps): 2.8 h on 32 vCPUs (AMD EPYC).", "r²SCAN+U relaxation, with its SCF unconverged (96 atoms, 18 k-points, spin-polarised): 33 min on 16 vCPUs (AMD EPYC).", "HSE06 single point with band energies (96 atoms, 8 k-points, bands at 2 k-points, spin-polarised): 14 h on 32 vCPUs (AMD EPYC).", "PBEsol+U single point, 2 runs (96 atoms, 4 k-points, spin-polarised): 33 to 40 s each on 16 vCPUs (AMD EPYC).", "PBEsol+U search for the lowest filling of the orbitals (96 atoms, 4 k-points, spin-polarised, light settings): 9.7 min on 16 vCPUs (AMD EPYC).", "HSE06 single point with band energies (96 atoms, 8 k-points, bands at 2 k-points, spin-polarised): 7.0 min on 32 vCPUs (AMD EPYC).", "Together these used 606 vCPU-hours.", "Its runs, timed or not, include those on its pure end members."]}}